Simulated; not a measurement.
{"formula": "ThS3", "space_group": "Cmcm", "property": "relaxed structure and formation energy", "method": {"name": "r²SCAN+rVV10", "program": "our DFT code", "known_error": "On layered crystals in our tests, it missed measured formation enthalpies by 0.08 eV per atom and volumes by 1.9% on average. Its competing phases and elements may have used any of our builds. Put on one zero, their energies agreed within 0.13 meV per atom in nine of ten, but about one magnetic run in fifty ended in another state."}, "notes": ["The values with spin–orbit coupling rest on a further run, with no atom moved. All the others leave it out. In our tests on ThN and ThTe, the coupling raised the formation energy by 0.01 eV per atom in our DFT code, but by 0.06 and 0.03 in VASP.", "The hull is built from a list of measured and predicted phases of these elements, in the same method. Most of those were relaxed by a learned potential and then loosely by DFT, which in a few left the potential's cell as it was.", "In our tests the cohesive energies of Th to Cm missed by up to 1 eV per atom.", "A label such as S1 counts that element's sites, in the structure's order.", "The formation energy is relative to fcc Th and orthorhombic S₈.", "Thorium has no stable isotope, so this crystal is radioactive.", "The gap in r²SCAN+rVV10 is typically 20 to 30% too narrow, by our tests."], "values": {"formation_energy_eV_per_atom": -1.734, "energy_above_hull_meV_per_atom": 52, "cohesive_energy_eV_per_atom": 5.63, "band_gap_eV": 1.94, "gap_is_direct": false, "least_direct_gap_eV": 2.12, "density_g_per_cm3": 5.15, "volume_Å3_per_atom": 26.43, "magnetic_order": "none", "formation_energy_with_spin_orbit_eV_per_atom": -1.731, "band_gap_with_spin_orbit_eV": 1.94, "least_direct_gap_with_spin_orbit_eV": 2.13, "dimensions_of_bonding": 2, "is_polar": false, "nearest_neighbours_Å": {"S–S": 2.1, "Th–S": 2.84}, "neighbours": {"Th": "8 S (4 at 2.84, 2 at 2.87 and 2 at 2.88 Å)", "S1": "4 Th (2 at 2.87 and 2 at 2.88 Å)", "S2": "1 S at 2.10 Å and 2 Th at 2.84 Å"}, "lowest_mixture_of_other_formulas": [{"formula": "Th2S5", "space_group": "Pbcn", "share_of_atoms": 0.875, "formation_energy_eV_per_atom": -2.041, "structure_is_from": "the Materials Project"}, {"formula": "S", "share_of_atoms": 0.125}], "energy_above_that_mixture_meV_per_atom": 52}, "structure": {"cell": {"a": 5.46, "b": 18.671, "c": 4.149}, "sites": [["Th", "4c", 0, 0.1721, 0.25], ["S", "4c", 0, 0.722, 0.25], ["S", "8g", 0.192, 0.9149, 0.25]], "relaxed_in": "r²SCAN+rVV10", "before_relaxation": {"source": "a calculated one from the Alexandria database", "space_group": "Cmcm", "cell": {"a": 5.542, "b": 20.009, "c": 4.16}, "sites": [["Th", "4c", 0, 0.1781, 0.25], ["S", "4c", 0, 0.7233, 0.25], ["S", "8g", 0.189, 0.9034, 0.25]]}}, "notes_on_the_results": {"notes": ["DFT reaches this structure both by itself and after a learned potential has taken the relaxation's first steps. No distortion of lower symmetry was looked for, except any that an order of spins or orbitals brings, so the crystal may be unstable against one.", "Through its 8 S, Th shares faces with 2 Th, edges with 4 Th, and corners with 2 Th.", "The strongest bonds, judged by their lengths, form layers, and the shortest contact between those is S–S at 3.79 Å.", "Another structure of this formula, one built by analogy with a form of US₃, in space group P2_1/m, lies 10 meV per atom below the crystal. That structure has a formation energy of −1.744 eV per atom and 25.6 Å³ per atom, and is listed with 8 atoms in its primitive cell. On its own mesh of k-points, that structure's gap is 2.2 eV in r²SCAN+rVV10.", "No moments survive from a start with parallel spins.", "The band gap is indirect, from the zone-boundary point k = (0, 1, 0) to a point near k = (0.5, 0, 0). The least direct gap lies at Γ. Here k is in the reciprocal axes of the conventional cell."]}, "run_times": {"relaxation_and_ground_state": ["The learned potential PET-MAD, first guess at the structure, which DFT may not use (8 atoms): 14 s on 4 vCPUs (AMD EPYC).", "Our DFT code, r²SCAN+rVV10 single point, 3 runs (8 atoms): from 7 s (32 k-points) to 16 s (40 k-points, spin-polarised) on 4 vCPUs (Intel Xeon), summing to 38 s.", "Our DFT code, r²SCAN+rVV10 relaxation, 3 runs (8 atoms): from 16 s (32 k-points, 5 steps) to 21 s (40 k-points, 7 steps) on 4 vCPUs (Intel Xeon), summing to 54 s.", "Our DFT code, r²SCAN+rVV10 relaxation (8 atoms, 192 k-points, 4 steps): 13 s on 16 vCPUs (Intel Xeon).", "Our DFT code, r²SCAN+rVV10 single point with band energies, 2 runs (8 atoms, 48 k-points): 9 s (bands at 83 k-points) and 10 s (bands at 33 k-points) on 4 vCPUs (Intel Xeon).", "Our DFT code, r²SCAN+rVV10+SOC single point with band energies (8 atoms, 32 k-points, bands at 12 k-points): 10 s on 16 vCPUs (Intel Xeon).", "Together these used 14 vCPU-minutes."]}}